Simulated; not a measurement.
{"material": "amorphous SiO₂/largely crystalline HfO₂ with an oxide layer of 50% Ac and 50% Sn", "family": "dipole layers between amorphous silica and largely crystalline hafnia", "design": {"dopant": "Ac", "codopant": "Sn", "share": 50}, "added_cations_1e14_per_cm2": {"Ac": 3.63, "Sn": 3.63}, "method": "Learned potentials made this structure. NEP89 quenched the two films, and PET-MAD relaxed them, and then, with every mass set to 25 u, melted the middle of the stack at 5000 K, held it at 3200 K for 4.5 ps, cooled it to 1400 K in 9 ps and then to 100 K, and relaxed it. r²SCAN at 500 eV (PAW, Γ point, dipole correction) then relaxed it for up to 12 steps, towards 0.12 eV/Å. Atoms tagged 0 stayed where the potentials put them, and those tagged 2 moved as one body. The undoped stacks' and crystalline oxides' values were calculated beforehand in the DFT code, with the same PAW files. A threshold shift is the vacuum step of a blank, which is the same stack with a layer of HfO₂, less this stack's.", "check_against_measurements": "This method missed its check: for six elements, differences between mean shifts were 0.32 V off, where 0.25 was allowed and predicting no change gives 0.44. That supports a large change's direction, and not its size. The other quantities are unchecked. No measured shift was compared for Ac. No measured shift was compared for Sn.", "limits": "There is no silicon channel, gate metal or fixed charge, and the layer was put at the interface by hand. The potentials have no explicit long-range electrostatics. PET-MAD's energies favour large dipoles more than r²SCAN's do, so it probably exaggerates differences between layers. The slab's free faces can set its gap. The melt's height is fixed by an assumed volume for each oxide, which the added thickness mostly repeats.", "note": "This is one small glass. Its step scatters from glass to glass by 0.6 to 1.2 V, depending on the layer, so only the mean of many is a prediction. A state's shares are as the DFT code divides it among the atoms, and another division would give other shares.", "zero_of_the_shifts": "The blank only adds HfO₂ to HfO₂, which should shift nothing, yet its vacuum step lies 0.26 ± 0.05 V from that of the stack with no layer, for an unknown cause. So the zero of these shifts is unsure by about that much, and those from the blank were mostly more negative than the measured ones.", "threshold_shift_of_all_cells_V": {"mean": -0.503, "standard_error": 0.077, "cells": 111, "mean_from_the_stack_with_no_layer": -0.244}, "left_out_of_the_mean_because": "the gap was under 0.2 eV", "r2SCAN": {"vacuum_step_hafnia_less_silica_eV": -0.657, "slab_gap_eV": 0.029, "highest_filled_state_shares": {"Si": 0.01, "O": 0.68, "Hf": 0.02, "Sn": 0.29, "Ac": 0.01}, "lowest_empty_state_shares": {"Si": 0.0, "O": 0.9, "Hf": 0.03, "Sn": 0.06, "Ac": 0.0}, "threshold_shift_V": -1.365, "largest_force_left_eV_per_angstrom": 0.096, "dopants": {"Ac": {"effective_coordination_number": 6.63, "oxygen_bond_angstrom": 2.57, "share_of_its_oxygens_on_Si": 0.41, "share_of_its_oxygens_on_Hf": 0.63}, "Sn": {"effective_coordination_number": 4.86, "oxygen_bond_angstrom": 2.066, "share_of_its_oxygens_on_Si": 0.44, "share_of_its_oxygens_on_Hf": 0.56}}, "Si_O_Si_bridges": 41, "oxygens_on_one_Si": 14, "O_O_bonds": 0}, "structure_from_the_learned_potentials": {"cell_angstrom": [10.5, 10.5, 30.0], "elements": "Si O Si O Si O Si Si O O O Si O Si O O O Si O O O O Si O Si O O O O Si O O O O O O Si Si Si Si Si O O O O O Si O O O O O O O O O Si O O O Si Si O O O Si O Si O O Si Si O O Hf Hf O O Hf O Hf O O O O Hf Hf O Hf O Hf O O Hf O O O O O Hf O Hf O O O O Hf O O O O Hf O O Hf O O Hf Hf O O Hf O Hf Hf O Hf O O O Hf O O O Hf O O O O O O Hf Hf O O Sn O O Sn O O Ac O Sn Sn Ac O O O Ac O O O Ac O O", "tags": "0101000011111101111111011001100100101110100001111000001000010100110100101212211221211221122211122111212111112212111122111222121212212212221212221111111111111111111111", "positions_angstrom": [[3.743, 9.258, 7.436], [4.576, 3.937, 11.021], [0.996, 9.025, 6.595], [0.458, 1.905, 11.384], [5.669, 6.847, 7.602], [3.729, 0.395, 7.65], [1.188, 6.043, 6.275], [9.689, 3.949, 6.044], [10.109, 9.873, 12.044], [4.196, 9.44, 11.881], [8.488, 3.65, 12.625], [8.7, 0.928, 9.436], [0.623, 8.105, 10.425], [1.038, 3.383, 10.941], [6.398, 7.084, 9.027], [8.616, 7.942, 17.22], [6.228, 2.371, 12.127], [7.676, 5.12, 12.638], [0.072, 4.368, 10.047], [9.029, 9.882, 9.708], [6.15, 4.799, 13.086], [7.862, 2.908, 15.859], [3.985, 4.706, 6.397], [0.011, 1.081, 13.966], [9.314, 9.394, 17.227], [5.349, 4.508, 5.471], [6.988, 3.467, 7.304], [8.455, 1.662, 10.862], [3.929, 1.386, 10.984], [10.188, 5.199, 8.71], [9.614, 4.097, 7.671], [1.448, 5.577, 14.523], [8.946, 6.193, 8.994], [3.477, 3.138, 6.635], [3.585, 5.302, 15.972], [4.702, 2.614, 8.717], [5.216, 3.599, 12.501], [9.721, 8.906, 10.794], [3.89, 2.763, 10.133], [4.295, 1.884, 7.332], [7.836, 2.178, 12.275], [2.595, 9.152, 6.287], [4.532, 5.652, 7.647], [8.241, 4.316, 5.338], [0.747, 9.041, 8.205], [2.326, 3.162, 9.943], [2.008, 5.719, 16.064], [8.421, 7.895, 10.938], [8.46, 6.016, 13.691], [8.18, 1.117, 6.3], [0.695, 7.567, 5.928], [9.844, 1.242, 8.31], [0.072, 10.287, 6.106], [0.232, 5.026, 5.458], [2.054, 10.246, 10.303], [2.716, 5.594, 5.872], [6.854, 4.629, 6.153], [5.634, 1.477, 6.52], [7.288, 1.22, 8.711], [6.451, 6.003, 16.626], [9.772, 1.103, 6.658], [0.521, 0.69, 12.502], [5.046, 8.304, 7.1], [3.22, 8.6, 8.829], [7.457, 5.598, 11.086], [7.755, 6.713, 9.961], [6.85, 6.189, 6.663], [1.723, 8.922, 9.471], [0.929, 5.877, 7.886], [10.278, 2.436, 5.86], [3.143, 0.053, 11.498], [7.044, 1.832, 7.215], [2.702, 10.392, 16.375], [3.041, 3.102, 22.649], [0.941, 0.618, 15.766], [1.792, 6.594, 24.235], [5.895, 4.848, 24.659], [5.427, 6.545, 19.505], [2.889, 0.041, 20.517], [0.645, 4.845, 24.662], [1.792, 3.096, 24.235], [4.311, 1.472, 20.988], [8.29, 3.095, 22.649], [9.248, 1.26, 20.864], [0.371, 9.319, 16.789], [9.704, 8.344, 23.131], [7.042, 3.096, 24.236], [1.687, 4.972, 20.65], [2.958, 3.384, 20.373], [0.648, 8.345, 24.656], [4.454, 8.348, 23.131], [5.569, 10.098, 22.846], [4.248, 4.732, 21.112], [5.383, 8.672, 19.399], [1.313, 4.12, 12.336], [0.647, 1.346, 24.658], [8.289, 6.599, 22.649], [7.273, 2.668, 18.958], [6.791, 4.412, 21.01], [7.21, 1.074, 15.576], [3.088, 4.85, 24.607], [7.457, 6.143, 20.649], [0.318, 6.593, 22.846], [10.051, 3.244, 19.232], [3.177, 5.214, 18.768], [1.953, 7.618, 19.376], [5.495, 1.584, 18.977], [9.611, 8.397, 21.055], [0.32, 3.096, 22.845], [3.038, 10.096, 22.647], [8.647, 10.338, 16.091], [9.705, 4.844, 23.132], [1.65, 1.712, 20.555], [6.533, 10.451, 19.697], [0.124, 1.307, 19.171], [2.102, 0.329, 12.732], [8.339, 1.35, 24.607], [1.791, 10.095, 24.232], [8.332, 9.78, 20.553], [5.556, 0.699, 14.52], [9.23, 10.137, 18.706], [9.705, 1.347, 23.131], [5.896, 1.346, 24.661], [7.04, 6.597, 24.234], [8.425, 3.29, 20.514], [3.089, 8.346, 24.606], [3.205, 6.42, 20.435], [3.089, 1.348, 24.6], [4.119, 10.249, 18.97], [8.336, 4.848, 24.604], [4.454, 4.848, 23.132], [9.349, 5.039, 21.07], [8.34, 8.347, 24.607], [8.289, 10.098, 22.65], [7.43, 4.234, 17.393], [5.568, 3.097, 22.847], [3.039, 6.597, 22.649], [5.897, 8.349, 24.658], [4.098, 8.463, 20.946], [0.316, 10.095, 22.845], [7.043, 8.185, 20.524], [4.457, 1.346, 23.13], [7.043, 10.097, 24.236], [5.568, 6.598, 22.844], [5.892, 1.122, 17.101], [4.683, 5.854, 17.615], [0.088, 1.599, 17.204], [1.066, 4.653, 16.848], [2.827, 5.394, 12.987], [1.767, 7.163, 16.698], [7.0, 8.288, 14.553], [10.28, 3.749, 14.886], [4.026, 3.44, 13.555], [7.898, 6.899, 15.584], [2.351, 8.834, 17.691], [0.211, 5.723, 18.852], [1.514, 10.221, 19.071], [1.798, 2.368, 15.314], [7.964, 1.094, 13.444], [3.965, 2.414, 15.944], [4.3, 7.955, 17.717], [5.469, 3.92, 17.492], [8.147, 5.412, 18.904], [6.282, 9.664, 12.939], [3.665, 2.457, 18.693], [8.928, 5.305, 16.273]]}, "structure_after_r2SCAN": {"cell_angstrom": [10.5, 10.5, 30.0], "elements": "Si O Si O Si O Si Si O O O Si O Si O O O Si O O O O Si O Si O O O O Si O O O O O O Si Si Si Si Si O O O O O Si O O O O O O O O O Si O O O Si Si O O O Si O Si O O Si Si O O Hf Hf O O Hf O Hf O O O O Hf Hf O Hf O Hf O O Hf O O O O O Hf O Hf O O O O Hf O O O O Hf O O Hf O O Hf Hf O O Hf O Hf Hf O Hf O O O Hf O O O Hf O O O O O O Hf Hf O O Sn O O Sn O O Ac O Sn Sn Ac O O O Ac O O O Ac O O", "tags": "0101000011111101111111011001100100101110100001111000001000010100110100101212211221211221122211122111212111112212111122111222121212212212221212221111111111111111111111", "positions_angstrom": [[3.743, 9.258, 7.436], [4.665, 4.064, 10.912], [0.996, 9.025, 6.595], [0.512, 1.976, 11.343], [5.669, 6.847, 7.602], [3.729, 0.395, 7.65], [1.188, 6.043, 6.275], [9.689, 3.949, 6.044], [10.087, 9.96, 12.018], [4.175, 9.522, 11.772], [8.582, 3.719, 12.569], [8.705, 0.943, 9.421], [0.657, 8.184, 10.456], [1.074, 3.446, 10.905], [6.398, 7.084, 9.027], [8.878, 8.17, 17.191], [6.294, 2.503, 12.024], [7.792, 5.189, 12.622], [0.063, 4.401, 10.057], [9.008, 9.896, 9.7], [6.261, 4.882, 13.088], [8.113, 3.161, 15.752], [3.985, 4.706, 6.397], [0.018, 1.229, 13.914], [9.539, 9.643, 17.143], [5.349, 4.508, 5.471], [6.988, 3.467, 7.304], [8.524, 1.75, 10.802], [3.882, 1.531, 11.052], [10.188, 5.199, 8.71], [9.614, 4.097, 7.671], [1.698, 5.895, 14.348], [8.946, 6.193, 8.994], [3.477, 3.138, 6.635], [3.89, 5.682, 15.765], [4.702, 2.614, 8.717], [5.317, 3.752, 12.39], [9.724, 8.949, 10.799], [3.908, 2.854, 10.118], [4.295, 1.884, 7.332], [7.898, 2.273, 12.197], [2.595, 9.152, 6.287], [4.532, 5.652, 7.647], [8.241, 4.316, 5.338], [0.747, 9.041, 8.205], [2.36, 3.292, 9.905], [2.298, 5.982, 15.88], [8.453, 7.907, 10.924], [8.619, 6.071, 13.653], [8.18, 1.117, 6.3], [0.695, 7.567, 5.928], [9.844, 1.242, 8.31], [0.072, 10.287, 6.106], [0.232, 5.026, 5.458], [2.065, 10.363, 10.204], [2.716, 5.594, 5.872], [6.854, 4.629, 6.153], [5.634, 1.477, 6.52], [7.288, 1.22, 8.711], [6.743, 6.253, 16.501], [9.772, 1.103, 6.658], [0.5, 0.765, 12.465], [5.046, 8.304, 7.1], [3.22, 8.6, 8.829], [7.49, 5.623, 11.073], [7.769, 6.738, 9.949], [6.85, 6.189, 6.663], [1.735, 8.976, 9.467], [0.929, 5.877, 7.886], [10.278, 2.436, 5.86], [3.113, 0.141, 11.443], [7.044, 1.832, 7.215], [2.944, 10.558, 16.196], [3.333, 3.396, 22.498], [1.195, 0.814, 15.578], [2.084, 6.888, 24.085], [6.187, 5.143, 24.509], [5.715, 6.843, 19.338], [3.16, 0.29, 20.377], [0.938, 5.139, 24.511], [2.085, 3.391, 24.085], [4.579, 1.762, 20.827], [8.582, 3.39, 22.499], [9.51, 1.564, 20.71], [0.572, 9.54, 16.63], [9.996, 8.638, 22.981], [7.334, 3.391, 24.085], [1.978, 5.248, 20.505], [3.242, 3.635, 20.258], [0.94, 8.639, 24.505], [4.747, 8.643, 22.98], [5.861, 10.392, 22.695], [4.58, 5.016, 20.927], [5.651, 8.97, 19.234], [1.383, 4.211, 12.29], [0.939, 1.641, 24.508], [8.581, 6.894, 22.498], [7.431, 3.02, 18.92], [7.105, 4.843, 21.047], [7.416, 1.342, 15.452], [3.38, 5.144, 24.457], [7.801, 6.551, 20.522], [0.61, 6.887, 22.695], [10.265, 3.494, 19.033], [3.444, 5.506, 18.64], [2.22, 7.876, 19.236], [5.756, 1.828, 18.87], [9.792, 8.604, 20.87], [0.612, 3.391, 22.694], [3.331, 10.39, 22.497], [8.761, 10.579, 16.093], [9.997, 5.139, 22.982], [1.936, 1.99, 20.38], [6.847, 10.701, 19.47], [0.394, 1.562, 19.021], [2.063, 0.327, 12.688], [8.631, 1.644, 24.456], [2.083, 10.389, 24.082], [8.581, 10.072, 20.435], [5.658, 1.053, 14.498], [9.538, 10.395, 18.615], [9.997, 1.641, 22.981], [6.189, 1.641, 24.51], [7.333, 6.892, 24.084], [8.712, 3.602, 20.357], [3.381, 8.641, 24.455], [3.489, 6.737, 20.299], [3.381, 1.643, 24.45], [4.394, 10.544, 18.839], [8.628, 5.142, 24.453], [4.747, 5.142, 22.982], [9.665, 5.324, 20.914], [8.632, 8.642, 24.457], [8.581, 10.392, 22.499], [7.678, 4.485, 17.279], [5.86, 3.391, 22.696], [3.332, 6.891, 22.498], [6.19, 8.644, 24.508], [4.353, 8.758, 20.777], [0.608, 10.39, 22.695], [7.22, 8.514, 20.483], [4.749, 1.641, 22.979], [7.335, 10.391, 24.086], [5.86, 6.893, 22.694], [6.144, 1.456, 16.999], [4.947, 6.167, 17.446], [0.414, 1.808, 17.054], [1.452, 4.824, 16.629], [2.927, 5.469, 12.789], [1.958, 7.371, 16.601], [7.312, 8.51, 14.486], [10.474, 3.96, 14.745], [4.053, 3.698, 13.391], [8.214, 7.142, 15.505], [2.564, 9.076, 17.533], [0.461, 5.99, 18.581], [1.788, 10.456, 18.936], [1.998, 2.523, 15.034], [8.009, 1.178, 13.348], [4.16, 2.697, 15.859], [4.528, 8.236, 17.568], [5.702, 4.237, 17.34], [8.387, 5.618, 18.83], [6.197, 9.832, 12.987], [3.953, 2.78, 18.549], [9.249, 5.575, 16.26]]}, "run_times": ["melt and quench of 2 cells with the learned potential PET-MAD, 64 runs (166 atoms): 2,729 to 7,114 s each on 4 vCPUs (AMD EPYC, Intel Xeon).", "r²SCAN relaxation, 127 runs (166 atoms): 375 to 3,554 s each on 16 vCPUs (AMD EPYC, Intel Xeon).", "HSE06 single point, 3 runs (166 atoms): 745 to 1,917 s each on 16 vCPUs (AMD EPYC, Intel Xeon)."]}